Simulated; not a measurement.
{"material": "amorphous Ge₃₉Te₃₄S₂₇", "family": "infrared chalcogenide glasses", "design": {"base": "Ge", "second": "Te", "second_percent": 34, "third": "S", "third_percent": 27, "fourth": null, "fourth_percent": 0}, "nominal_atomic_percent": {"Ge": 39.0, "S": 27.0, "Te": 34.0}, "method": "One cell of this glass, which learned potentials quenched from the melt and DFT then relaxed. One cell's values scatter about the glass's. The melts were cooled under a load, which was chosen to bring six trial glasses near their measured densities. So fast a quench leaves more disorder than a real glass has, and the composition may really crystallise or unmix. The cells were relaxed in r²SCAN+rVV10 at one k-point, without spin, first by VASP and then more tightly by our DFT code, which moved this cell's atoms by up to 0.39 Å. The density, the neighbours, the spectrum and HSE06's levels are our DFT code's, of the cells as it left them. The moduli, the formation energy and any dielectric constant are VASP's, of the cells as VASP had left them. A cell counts as relaxed if no force is over 0.15 eV/Å. A learned potential proposes how the ions follow a strain or a field, and directions in which it slides are pinned. That can leave one cell's modulus a fifth too high. The moduli are Voigt's averages, an upper bound. Neighbours are counted within 0.4 Å of the sum of their covalent radii but not across four-membered rings, and their means are over the atoms. The mean bond length averages each kind of bond's median. The formation energy is from the elements' crystals and molecules, whose runs had their own cutoff and k-meshes, with no correction. The electrons' responses are plain r²SCAN's. The spectrum is our DFT code's, of independent electrons on a 2×2×2 mesh, with the empty bands raised by HSE06's shift. Tauc's line is fitted where α is 100,000 to 400,000 per cm. The index is at 1550 nm, from that spectrum alone. The index leaves out the defects' absorption, below the Tauc gap or under 0.25 eV in r²SCAN. From that cut up to the foot of the range of Tauc's fit, or to 0.2 eV above the cut if that is higher, ε₂ is capped by a curve of Tauc's form, (1 − cut/E)², which is scaled to meet the spectrum there, so that ε₂ falls to zero with no step. That shape is a choice. The cut, and the share of ε₂ that the cap keeps, are the whole glass's. A nearly gapless cell's index can be a fifth from the others'. In plain r²SCAN this cell's gap is 0.40 eV at Γ, but 0.22 eV on the spectrum's mesh, so a gap at Γ overstates its band gap.", "check_against_measurements": {"summary": "Against measurements on chalcogenide films and glasses, this method's mean error, and its root-mean-square error in a change, were: density 3% low and 4% (32 cases, and 1 with no value); Young's modulus 14% low and 20% (32 cases); index 7% high and 11% (18 cases); dielectric constant κ 4% high and 24% (8 cases, and 2 with no value); Tauc gap 22% low and 29% (27 cases). Over amorphous materials of all sorts, they were 1% high and 2% for 50 bond lengths, and 1% high and 13% for 53 coordination numbers. Between like materials the Tauc gap did no better than predicting no change. There were too few cases to judge dielectric constant κ. No formation energy or thermal conductivity was compared. The check didn't have the cap on the spectrum, or our DFT code's relaxation, spectra and levels, so the errors with those are untested.", "properties": {"density": {"bar": "met", "least_change_taken_as_resolved": "10%"}, "Young's modulus": {"bar": "missed, with an error in a change of 20%, against a bar of 13% and 44% for predicting no change", "least_change_taken_as_resolved": "22%"}, "refractive index": {"bar": "missed, with an error in a change of 11%, against a bar of 3.5% and 22% for predicting no change", "least_change_taken_as_resolved": "13%"}, "mean bond length": {"bar": "missed, with an error in a change of 2.7% among films, against a bar of 2% and 22% for predicting no change", "least_change_taken_as_resolved": "4%"}, "mean coordination number": {"bar": "missed, with an error in a change of 13% (15% among films), against a bar of 10% and 69% for predicting no change", "least_change_taken_as_resolved": "17%"}}, "failed": {"Tauc gap, between like materials": "an error in a change of 29%, against a bar of 9% and 24% for predicting no change"}}, "atoms_in_the_cell": {"Ge": 39, "S": 27, "Te": 34}, "density_g_per_cm3": 4.568, "youngs_modulus_gpa": null, "mean_coordination": 2.78, "mean_bond_length_angstrom": 2.497, "formation_energy_ev_per_atom": -0.069, "refractive_index": 3.438, "tauc_gap_ev": 0.852, "bulk_modulus_gpa": null, "shear_modulus_gpa": null, "hse06_gap_between_levels_at_gamma_ev": 0.622, "failures": ["It gave no response to a field. As VASP had left it, its gap in r²SCAN is under 0.25 eV, which is too narrow for a finite field."], "structure_from_the_learned_potential": {"cubic_cell_side_angstrom": 14.288, "positions_angstrom": {"Ge": [[5.734, 3.209, 12.437], [9.191, 12.251, 5.712], [4.581, 6.059, 6.703], [1.706, 0.237, 7.061], [5.059, 5.79, 9.361], [9.36, 0.347, 8.724], [11.217, 5.109, 6.332], [0.936, 7.273, 5.382], [7.166, 13.8, 5.621], [11.739, 14.088, 3.598], [4.225, 8.254, 3.688], [11.578, 11.966, 10.036], [0.791, 0.842, 3.856], [13.851, 9.007, 10.5], [11.788, 0.682, 1.318], [8.838, 1.9, 2.926], [7.986, 3.284, 6.996], [8.864, 9.485, 14.264], [7.272, 12.185, 11.407], [0.101, 7.577, 0.079], [7.322, 4.725, 1.029], [10.54, 4.333, 14.069], [10.378, 3.651, 10.443], [14.271, 13.868, 12.525], [10.069, 7.497, 1.063], [7.077, 4.1, 9.261], [13.034, 7.52, 4.184], [7.58, 9.725, 11.522], [2.653, 4.186, 11.905], [12.435, 7.065, 7.441], [9.519, 8.629, 5.441], [0.854, 2.186, 0.588], [6.978, 6.027, 4.331], [1.862, 10.467, 12.839], [4.737, 10.178, 9.516], [2.921, 3.161, 7.504], [0.913, 10.68, 2.502], [12.648, 6.143, 11.174], [1.802, 11.584, 8.974]], "S": [[11.566, 5.881, 4.11], [0.398, 6.851, 7.51], [8.685, 4.153, 2.777], [14.225, 10.155, 8.695], [6.838, 2.752, 0.071], [2.664, 0.706, 5.055], [12.004, 6.09, 13.264], [0.379, 1.777, 12.735], [6.777, 2.334, 10.657], [9.706, 9.488, 12.095], [0.443, 6.979, 10.977], [10.282, 2.721, 12.405], [3.77, 2.191, 12.553], [0.981, 12.467, 6.963], [8.867, 5.264, 10.174], [12.502, 4.317, 9.963], [3.378, 10.096, 7.801], [8.639, 5.945, 13.934], [7.389, 0.884, 7.501], [3.094, 4.532, 9.391], [13.895, 10.274, 12.356], [5.666, 7.78, 5.537], [13.706, 13.44, 4.43], [10.496, 2.271, 8.656], [8.34, 10.303, 6.401], [1.448, 0.367, 1.761], [9.628, 1.136, 0.952]], "Te": [[8.666, 12.056, 0.698], [1.953, 9.644, 4.854], [5.688, 10.385, 2.812], [4.041, 12.359, 3.723], [11.101, 13.077, 7.433], [0.085, 2.358, 7.263], [13.924, 3.043, 4.58], [10.401, 1.589, 4.966], [6.383, 8.918, 13.639], [2.587, 4.099, 0.784], [5.005, 5.684, 12.26], [12.889, 3.065, 1.488], [3.339, 8.933, 11.364], [12.961, 9.011, 2.02], [12.082, 9.316, 5.953], [9.515, 13.593, 11.189], [5.076, 12.42, 6.334], [6.623, 0.612, 3.311], [12.38, 12.938, 14.094], [3.098, 0.935, 9.051], [11.433, 8.064, 9.741], [13.417, 13.921, 10.082], [10.555, 11.773, 3.555], [2.399, 9.148, 0.756], [5.355, 6.122, 2.001], [5.41, 12.707, 9.713], [6.855, 8.668, 9.28], [2.418, 12.963, 12.921], [6.404, 12.981, 13.688], [2.662, 5.431, 4.936], [8.968, 6.548, 6.896], [5.64, 3.761, 5.693], [0.721, 5.765, 1.974], [8.416, 8.302, 3.095]]}}, "structure_relaxed_by_dft": {"cubic_cell_side_angstrom": 14.296, "positions_angstrom": {"Ge": [[5.618, 2.953, 12.392], [9.029, 12.247, 5.559], [4.194, 6.285, 6.674], [1.927, 0.12, 6.85], [5.026, 5.772, 9.399], [8.752, 0.17, 8.987], [10.928, 4.997, 6.258], [0.69, 7.033, 5.135], [7.06, 13.855, 5.262], [11.717, 13.963, 3.491], [3.883, 8.071, 3.465], [11.33, 11.752, 9.893], [0.741, 0.777, 3.713], [13.897, 8.858, 10.227], [11.782, 0.54, 1.216], [8.75, 1.725, 2.687], [7.833, 3.119, 7.006], [8.752, 9.21, 14.281], [7.431, 12.014, 11.465], [14.147, 7.491, 14.138], [7.225, 4.525, 0.941], [10.413, 4.123, 13.879], [10.202, 3.514, 10.247], [14.183, 13.692, 12.358], [9.901, 7.167, 1.054], [6.895, 3.935, 9.246], [12.785, 7.362, 4.034], [7.657, 9.567, 11.492], [2.54, 4.023, 11.829], [12.247, 6.893, 7.335], [9.354, 8.582, 5.413], [0.682, 2.089, 0.421], [6.742, 6.075, 4.239], [1.83, 10.341, 12.595], [4.875, 10.055, 9.368], [3.053, 3.215, 7.383], [0.711, 10.493, 2.303], [12.52, 6.003, 10.985], [1.93, 11.366, 8.803]], "S": [[11.326, 5.723, 4.003], [0.176, 6.544, 7.274], [8.619, 3.977, 2.642], [0.105, 9.903, 8.395], [6.703, 2.532, 0.033], [2.689, 0.643, 4.782], [11.913, 5.858, 13.075], [0.158, 1.63, 12.597], [6.653, 2.101, 10.6], [9.743, 9.199, 12.179], [0.342, 6.787, 10.803], [10.206, 2.547, 12.201], [3.604, 2.01, 12.489], [1.156, 12.383, 6.801], [8.699, 5.135, 10.116], [12.308, 4.231, 9.704], [3.556, 9.949, 7.62], [8.493, 5.731, 13.804], [7.055, 0.894, 7.105], [2.973, 4.541, 9.22], [13.893, 10.165, 12.064], [5.4, 7.77, 5.286], [13.696, 13.378, 4.355], [10.082, 2.1, 8.534], [8.068, 10.279, 6.108], [1.389, 0.32, 1.601], [9.612, 0.903, 0.774]], "Te": [[8.467, 11.753, 0.81], [1.742, 9.442, 4.694], [5.198, 10.166, 2.386], [3.87, 12.28, 3.447], [10.682, 13.11, 7.459], [0.361, 2.297, 7.171], [13.802, 2.919, 4.558], [10.24, 1.405, 4.779], [6.296, 8.656, 13.489], [2.411, 4.035, 0.61], [4.968, 5.457, 12.166], [12.79, 2.988, 1.45], [3.278, 8.779, 11.101], [12.716, 8.848, 1.866], [11.929, 9.157, 5.883], [9.736, 13.238, 11.51], [5.072, 12.311, 5.941], [6.451, 0.575, 2.94], [12.522, 12.733, 14.164], [3.524, 0.914, 8.649], [11.405, 8.046, 9.639], [13.322, 13.635, 9.921], [10.557, 11.648, 3.515], [2.193, 8.963, 0.506], [5.27, 5.968, 1.847], [5.713, 12.532, 9.571], [7.003, 8.547, 9.215], [2.37, 12.847, 12.748], [6.277, 12.689, 13.662], [2.49, 5.203, 4.804], [8.734, 6.512, 6.832], [5.362, 3.871, 5.808], [0.515, 5.682, 1.752], [8.295, 8.176, 3.046]]}}, "structure_as_vasp_had_left_it": {"cubic_cell_side_angstrom": 14.295, "positions_angstrom": {"Ge": [[5.617, 2.976, 12.334], [9.091, 12.231, 5.63], [4.294, 6.052, 6.61], [1.896, 0.108, 6.837], [4.96, 5.742, 9.338], [8.783, 0.201, 9.003], [10.95, 4.949, 6.246], [0.707, 7.047, 5.138], [7.099, 13.817, 5.303], [11.684, 13.964, 3.511], [3.929, 8.013, 3.631], [11.317, 11.764, 9.863], [0.728, 0.759, 3.701], [13.911, 8.863, 10.241], [11.769, 0.543, 1.232], [8.741, 1.748, 2.701], [7.849, 3.117, 6.888], [8.689, 9.268, 14.276], [7.389, 11.991, 11.412], [14.153, 7.496, 14.128], [7.21, 4.561, 0.92], [10.404, 4.201, 13.938], [10.19, 3.52, 10.302], [14.17, 13.696, 12.352], [9.89, 7.318, 1.15], [6.898, 3.947, 9.159], [12.8, 7.355, 4.023], [7.615, 9.538, 11.473], [2.522, 4.05, 11.776], [12.281, 6.852, 7.344], [9.401, 8.583, 5.506], [0.683, 2.082, 0.411], [6.86, 6.07, 4.239], [1.814, 10.347, 12.61], [4.856, 10.004, 9.346], [2.868, 3.211, 7.368], [0.717, 10.52, 2.32], [12.524, 6.023, 11.018], [1.949, 11.362, 8.772]], "S": [[11.328, 5.724, 3.989], [0.225, 6.492, 7.265], [8.581, 4.008, 2.645], [0.108, 9.903, 8.402], [6.677, 2.573, 0.008], [2.68, 0.628, 4.77], [11.905, 5.938, 13.114], [0.163, 1.63, 12.577], [6.661, 2.116, 10.54], [9.7, 9.191, 12.192], [0.353, 6.795, 10.827], [10.194, 2.596, 12.284], [3.606, 2.026, 12.439], [1.173, 12.345, 6.759], [8.672, 5.13, 10.129], [12.309, 4.235, 9.763], [3.542, 9.891, 7.596], [8.481, 5.798, 13.834], [7.036, 0.894, 7.106], [2.908, 4.488, 9.299], [13.876, 10.167, 12.084], [5.462, 7.74, 5.379], [13.671, 13.371, 4.366], [10.196, 2.051, 8.641], [8.27, 10.283, 6.437], [1.35, 0.285, 1.583], [9.599, 0.933, 0.784]], "Te": [[8.321, 11.811, 0.805], [1.733, 9.467, 4.731], [5.191, 10.077, 2.352], [3.962, 12.246, 3.41], [10.761, 13.193, 7.453], [0.2, 2.182, 7.181], [13.823, 2.926, 4.527], [10.231, 1.454, 4.798], [6.238, 8.666, 13.486], [2.42, 4.007, 0.641], [4.966, 5.479, 12.138], [12.778, 2.99, 1.415], [3.235, 8.775, 11.099], [12.728, 8.865, 1.863], [11.989, 9.134, 5.901], [9.69, 13.211, 11.534], [5.114, 12.23, 5.93], [6.471, 0.539, 2.97], [12.496, 12.739, 14.152], [3.468, 0.915, 8.642], [11.419, 8.047, 9.636], [13.323, 13.63, 9.91], [10.486, 11.651, 3.481], [2.206, 8.987, 0.531], [5.255, 5.958, 1.881], [5.699, 12.485, 9.486], [6.933, 8.419, 9.247], [2.361, 12.853, 12.735], [6.171, 12.715, 13.571], [2.561, 5.321, 4.577], [8.749, 6.451, 6.818], [5.563, 3.861, 5.506], [0.493, 5.66, 1.724], [8.425, 8.519, 3.119]]}}, "notes_on_the_results": {"why_null": "Values of youngs_modulus_gpa, bulk_modulus_gpa and shear_modulus_gpa that aren't known to be sound are left out."}, "run_times": ["melt and quench on a learned NEP in LAMMPS, and an anneal on PET-MAD-S 1.6, 6 runs (100 atoms): 951 to 1,048 s each on 4 vCPUs (AMD EPYC).", "r²SCAN+rVV10 relaxation in our DFT code, 6 runs (100 atoms): 63 to 211 s each on 8 vCPUs (AMD EPYC, Intel Xeon).", "r²SCAN optical spectrum and HSE06 levels in our DFT code, 6 runs (100 atoms): 92 to 228 s each on 16 vCPUs (AMD EPYC, Intel Xeon)."]}